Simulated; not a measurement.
{"material": "amorphous Si₈₉Ca₁₁ oxynitride with 59% N", "nominal_atomic_percent": {"Ca": 4.47, "N": 35.01, "O": 24.33, "Si": 36.19}, "how_its_cells_were_made": "The learned potential PET-MAD-S 1.6 cooled 6 melts of about 100 atoms (starting temperature 3700 to 4000 K) at 81 to 88 K/ps, with its pressure corrected to DFT's, to 45% of their starting temperature, and then to 300 K in a few ps. VASP, in r²SCAN+rVV10 without spin, then relaxed each glass's atoms and volume at 0 K. Springs kept the hot anions from pairing. So fast a quench leaves more disorder than a real glass has, and the composition may really crystallise or unmix.", "cells": 6, "density": {"method": "The volume that VASP's r²SCAN+rVV10 gave after the learned potential's quench.", "known_error": "It was 4% from the measured density (root mean square) in 45 oxide glasses and dense films.", "g_per_cm3": 2.86}, "thermal_conductivity": {"method": "Calculated by the harmonic theory of Allen and Feldman, in r²SCAN+rVV10 without spin, by our plane-wave PAW DFT code. That relaxed each cell's atoms again at its volume, to 0.003 eV/Å, and found its force constants by perturbation theory, at 500 eV and Γ. They were interpolated to 4×4×4 wavevectors, with the long-ranged forces of the Born charges. A mode's diffusivity sums its couplings to the others by the heat flux, and we gave that sum's delta function a Gaussian's standard deviation of 1.6 to 1.7 meV, which is four spacings of the lower half of the modes. The modes have Bose–Einstein statistics, and the structure is frozen at every temperature. Anharmonicity, the long free paths of sound waves, any electrons' heat and a film's interfaces are left out.", "known_error": "It usually reads low, and it failed its check on films. For about 55 bulk oxide glasses at room temperature, it gave a median 0.8 of the measured value, and 0.65 to 1.1 for eight in ten. About a quarter of those were measured as diffusivities, which we multiplied by our own heat capacities. For 19 oxide and nitride films the median was 0.8 too, but that range was 0.5 to 1.6, and it predicted the changes between one laboratory's films no better than assuming none. In–Zn and In–Ga–Zn oxides read 0.45 to 0.75, and no oxide of Hf or Zr could be checked. Other temperatures are nearly unchecked, and the cold values can be much lower still, as Si₃N₄'s was at 100 K.", "numerical_tests": "In tests on three to fourteen oxide cells each, other k-points, a higher cutoff or HSE06 moved the value at 300 K by under 2%. Twice the atoms moved Al₂O₃'s by 2%, and SiO₂'s by −1 ± 8%. VASP's force constants, with our own sum, agreed within 3% in two cells.", "at_300_k_w_per_m_k": 1.11, "its_standard_error_over_the_cells": 0.03, "by_cell_at_300_k_w_per_m_k": {"1": 1.08, "2": 1.04, "3": 1.01, "4": 1.16, "5": 1.24, "6": 1.13}, "thermal_diffusivity_at_300_k_mm2_per_s": 0.554, "by_temperature_w_per_m_k": {"100 K": 0.441, "150 K": 0.686, "200 K": 0.87, "250 K": 1.01, "300 K": 1.11, "400 K": 1.25, "500 K": 1.34, "600 K": 1.39}}, "minimum_thermal_conductivity": {"method": "Cahill and Pohl's formula, for comparison, with the speeds of sound from Voigt's averages of VASP's r²SCAN+rVV10 elastic constants. For those a learned potential proposed how the ions follow a strain.", "known_error": "For about 75 oxides and nitrides, the value at 300 K was a median 1.0 times the measured one, and 0.7 to 1.6 for eight in ten. Such cells' Young's moduli average about a fifth under the measured ones, so the speeds are probably a tenth low.", "longitudinal_and_transverse_speeds_km_per_s": [8.28, 4.79], "at_300_k_w_per_m_k": 1.4, "at_high_temperature_w_per_m_k": 1.9}, "thermodynamics": {"method": "Our harmonic sums over the same r²SCAN+rVV10 modes of our DFT code, at constant volume.", "known_error": "They weren't checked against measurements. They leave out anharmonicity, expansion, the glass transition and the configurational entropy.", "heat_capacity_j_per_g_k": {"100 K": 0.205, "150 K": 0.355, "200 K": 0.489, "250 K": 0.604, "300 K": 0.701, "400 K": 0.846, "500 K": 0.943, "600 K": 1.01}, "vibrational_entropy_at_300_k_j_per_k_and_mole_of_atoms": 12.1, "zero_point_energy_mev_per_atom": 105.0}, "vibrations": {"method": "Our sums over the same harmonic r²SCAN+rVV10 modes and Allen–Feldman diffusivities of our DFT code, with the cells pooled. A participation ratio is 1 where all atoms share a mode's energy equally.", "known_error": "They weren't checked against measurements. In four cells of various glasses, VASP's wavenumbers agreed within about 5 cm⁻¹ (root mean square). So small a cell describes the lowest band poorly, and overstates a localised mode's participation ratio.", "columns": ["per cent of the modes", "their mean diffusivity in mm²/s", "per cent of the conductivity at 300 K", "their mean participation ratio at Γ", "per cent of the infrared intensity at Γ, by the Born charges of every cell"], "by_wavenumber_per_cm": {"0 to 100": [2.5, 1.217, 9.2, 0.13, 0.3], "100 to 200": [10.1, 0.746, 22.2, 0.37, 1.2], "200 to 300": [12.4, 0.664, 22.6, 0.45, 1.9], "300 to 400": [13.2, 0.587, 19.1, 0.48, 3.9], "400 to 500": [11.9, 0.482, 12.3, 0.47, 7.3], "500 to 600": [7.7, 0.379, 5.3, 0.42, 5.0], "600 to 700": [7.2, 0.292, 3.1, 0.34, 5.9], "700 to 800": [8.5, 0.245, 2.4, 0.31, 11.8], "800 to 900": [7.5, 0.204, 1.4, 0.23, 20.4], "900 to 1000": [7.1, 0.203, 1.0, 0.18, 20.7], "1000 to 1100": [6.6, 0.263, 0.9, 0.19, 14.1], "1100 to 1200": [4.2, 0.21, 0.3, 0.12, 5.3], "1200 to 1300": [1.1, 0.145, 0.0, 0.05, 2.0], "1300 to 1400": [0.1, 0.065, 0.0, 0.02, 0.3]}}, "dielectric_response": {"method": "Perturbation theory in r²SCAN+rVV10 by our DFT code, on a shifted 2×2×2 mesh, with the ions' part from the harmonic modes at Γ. One soft mode can dominate that part in a cell, so these are medians over every cell.", "known_error": "These weren't themselves checked against measurements. In 356 oxide cells both constants were a median 2% above those of a method in VASP, whose static constant erred by about 25% against measured oxides. That one was 1.6 to 1.8 times too high for five of nine films with much La or Zr, and only 0.4 to 0.6 of the four highest measured constants, those of Nb₂O₅, SrTa₂O₆, LaLuO₃ and a bismuth borate.", "electronic_dielectric_constant": 3.38, "static_dielectric_constant": 8.18, "mean_born_charges_e": {"Ca": 2.44, "N": -2.26, "O": -1.94, "Si": 3.19}}, "run_times": ["r²SCAN+rVV10 relaxation, perturbation theory with a field and Allen–Feldman sums in our DFT code, 6 runs (96 to 103 atoms): 295 to 400 s each on 16 vCPUs (AMD EPYC)."]}